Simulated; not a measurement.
{"step": "H2O* → OH* + H*", "face": "θ-CuAl₂(001)", "about": "Part of a network of reactions for the thermal atomic layer deposition of CuAl2 on itself. The slab was cut from the crystal at rev-vdW-DF2's lattice (a = 6.044, c = 4.870 Å), and is 7.1 Å thick, with its lowest 55% of atoms held and Al outermost. In rev-vdW-DF2 it had the lowest surface energy of 29 endings of 9 low-index faces that aren't polar, each in its smallest cell, at chemical potentials midway between those of the film's equilibria with its two neighbouring solids. In rev-vdW-DF2's tests of this slab with Cl, CO and an adatom, a finer k-mesh than the energies' moved an energy of adsorption by up to 0.07 eV (5.8%), a wider cell (where the site was the same) by 0.02 eV (1.8%), and more held layers by 0.10 eV (8.0%), where the percentages are of those energies' mean size. The film is taken to be this form of the crystal, though it may grow in another, or be amorphous.", "method": "Plane-wave PAW DFT in our DFT code. rev-vdW-DF2 made the structures and vibrations, from starts that learned potentials proposed, and r²SCAN+rVV10, optB88-vdW and RPBE are single points on those structures. optB88-vdW is close kin to rev-vdW-DF2, so their agreement shows little, and RPBE has no dispersion, so it binds large fragments too weakly. A star marks what is adsorbed. Each fragment is alone in its cell on a clean face, where a film that grows is crowded and rough. Energies are electronic, with no zero-point energy unless they say so. The slab is Al64Cu24, with its lowest 48 atoms held, in a cell of 1.46 nm² by 22.5 Å, with a dipole correction. Its k-mesh is 3×3 for structures and 3×3 for energies, which are extrapolated from a Gaussian smearing of 0.2 eV. Each energy had a search for lower electronic states. rev-vdW-DF2's also tested for a magnet, and the other methods have spin only where it found one. Wavenumbers are with the slab held still, so by the reduced mass the stretch of a bond to one of its atoms is too low, by up to about half where that atom is much the lighter. Reactants and products are each at their lowest found, and apart, from runs that aren't among those timed here. Free molecules and solids were relaxed in rev-vdW-DF2 too, in cells and meshes of their own, and each method has one cutoff for them and the slab. Atoms count as bonded within 1.22 times the sum of their covalent radii plus 0.1 Å, and hollows of different stacking aren't told apart.", "search": "The learned potential PET-MAD began 18 scans and 40 guesses with the bonds half made, and refined the lowest, which it also tried at 24 other places. Another learned potential climbed from 32 copies of the lowest tops. DFT tried 2 of the lowest paths, and a lower one may exist. Moves between sites and conformers are taken to be faster than the step. One calculator jumped between all these structures, which is the likely cause of any warning on its trajectory's energy.", "known_errors": ["Against 15 barriers of small molecules on Ru, Rh, Ir and NiAl, derived from measurements (three are those of functionals that match molecular beams, one of them RPBE), the mean absolute error was 0.41 eV (46% of the mean size) in rev-vdW-DF2, 0.50 (55%) in r²SCAN+rVV10, 0.35 (39%) in optB88-vdW and 0.16 (18%) in RPBE. On average rev-vdW-DF2 put the 7 from the gas 0.56 eV (77%) too low, the 5 splittings on the surface 0.29 eV (31%) too low and the 3 recombinations 0.28 eV (22%) too high. In rev-vdW-DF2, 29 differences between them of over 0.2 eV (0.87 on average) were 58% off, and 86% had the right sign. So rev-vdW-DF2 missed our pass mark (0.2 eV and 25%, with differences under 50% off and 85% right in sign). RPBE met it. Trends between faces are barely tested. No measured case had a halogen, a precursor or a large ligand, or was on Mo or a silicide.", "A random 162 steps were searched again on PET-MAD alone, about three times as hard and from another seed. In rev-vdW-DF2 its top was over 0.1 eV lower (about 14% of a typical barrier) in 24, and that much higher in 11. Only 10 of the lower ones were converged saddles that lead to the products, and those were at most 0.5 eV lower.", "As a test of the program alone, VASP made r²SCAN+rVV10 single points on the same structures for 1099 steps of smaller fragments without spin. Its barriers differed from our DFT code's by a mean 0.004 eV (0.6% of their mean size), and by at most 0.03."], "outcome": "The top is a saddle that was converged on DFT's forces, with a negative curvature along its mode. DFT relaxations from its two sides gave the structures before and after it. Those could stop at 0.05 eV/Å, so either may be a shelf and no true minimum.", "top_above_the_reactants_eV": {"rev-vdW-DF2": 0.31, "r²SCAN+rVV10": 0.34, "optB88-vdW": 0.29, "RPBE": 0.38, "range": "0.09 eV, 27% of their mean size (0.05 eV without RPBE)"}, "top_above_the_free_molecule_eV": {"rev-vdW-DF2": -0.28, "r²SCAN+rVV10": -0.36, "optB88-vdW": -0.3, "RPBE": 0.09, "range": "0.45 eV, 175% of their mean size (0.08 eV without RPBE)", "signs": "differ, but only by RPBE's"}, "reaction_energy_eV": {"rev-vdW-DF2": -0.99, "r²SCAN+rVV10": -1.12, "optB88-vdW": -1.11, "RPBE": -0.86, "range": "0.26 eV, 25% of their mean size (0.13 eV without RPBE)", "signs": "agree"}, "rates": {"about": "By transition-state theory, at kT/h over the highest in free energy of the top and the two sides, with no tunnelling, diffusion or count of equivalent paths. Where two fragments meet, a constant is per site, and is to be multiplied by both coverages. The adsorbate's atoms vibrate harmonically on a rigid slab, with imaginary modes and those under 50 cm⁻¹ raised to that, which understates the entropy of what is loosely bound.", "°C": [200, 300, 400], "forward": {"rev-vdW-DF2_zero_point_change_to_the_top_eV": -0.17, "rev-vdW-DF2_prefactor_over_the_top_at_300_°C_per_s": "2.5e+12", "log10_rate_constant_per_s": {"rev-vdW-DF2": [10.9, 11.2, 11.4], "r²SCAN+rVV10": [10.6, 11.0, 11.2], "optB88-vdW": [11.1, 11.3, 11.5], "RPBE": [10.1, 10.6, 10.9], "range": [1.0, 0.7, 0.6], "range_without_RPBE": [0.5, 0.3, 0.3]}}, "backward": {"rev-vdW-DF2_zero_point_change_to_the_top_eV": -0.05, "rev-vdW-DF2_prefactor_over_the_top_at_300_°C_per_s": "9.5e+12", "log10_rate_constant_per_s": {"rev-vdW-DF2": [-0.4, 2.0, 3.7], "r²SCAN+rVV10": [-2.0, 0.7, 2.5], "optB88-vdW": [-1.5, 1.1, 2.9], "RPBE": [0.3, 2.6, 4.2], "range": [2.3, 1.9, 1.7], "range_without_RPBE": [1.6, 1.3, 1.2]}}, "from_the_gas": {"about": "Of an ideal gas that is trapped at every collision, and then either leaves or takes this step, on 15 sites a nm².", "collisions_per_site_and_s_at_10_Pa": [19000.0, 17000.0, 16000.0], "log10_chance_per_collision": {"rev-vdW-DF2": [0.0, -0.1, -0.3], "r²SCAN+rVV10": [0.0, 0.0, -0.1], "optB88-vdW": [0.0, -0.1, -0.2], "RPBE": [-2.8, -2.8, -2.7], "range": [2.8, 2.8, 2.6], "range_without_RPBE": [0.0, 0.1, 0.2]}}}, "in_rev-vdW-DF2": {"apart": {"H2O*": "O to 1 Al", "H*": "H to 1 Al", "OH*": "O to 2 Al"}, "along_the_path": {"before": {"eV_against_the_top_on_the_structures_mesh": -0.33, "parting_O1–H3_Å": 1.0, "bonded": "O to 1 Al"}, "top": {"eV_against_the_top_on_the_structures_mesh": 0.0, "parting_O1–H3_Å": 1.33, "bonded": "O to 1 Al"}, "after": {"eV_against_the_top_on_the_structures_mesh": -0.94, "parting_O1–H3_Å": 2.61, "bonded": "O to 1 Al; H to 2 Al"}}, "at_the_top": {"bonds_to_the_slab_Å": {"O1–Al(s)": [1.87]}, "own_bonds_Å": {"O1–H2": 0.98}, "bader_charge_e": -0.96, "bader_charges_e": {"O1": -1.28, "H2": 0.55, "H3": -0.23}, "work_function_eV": {"clean": 4.06, "with_it": 3.94}, "largest_move_of_a_slab_atom_Å": 0.26, "wavenumbers_cm-1": "1257i 132 231 409 447 621 811 1070 3622", "structure_Å": "O1 0.00 0.00 1.88; H2 0.62 0.47 2.47; H3 -0.80 0.91 1.33; Al(s) 0.68 -0.63 0.25"}}, "notes": ["No barrier was sought between the gas and its adsorbed state."], "run_times": ["a search for a fragment's poses with the learned potential PET-MAD (91 atoms): 176 s on 16 vCPUs (AMD EPYC).", "a search for a step's saddles with the learned potential PET-MAD (91 atoms): 1,122 s on 16 vCPUs (AMD EPYC).", "rev-vdW-DF2 search for a saddle and its ends in our DFT code, with the learned potential PET-MAD choosing the steps (91 atoms): 695 s on 16 vCPUs (AMD EPYC).", "rev-vdW-DF2 relaxation of a slab in our DFT code (88 atoms): 45 s on 16 vCPUs (AMD EPYC).", "rev-vdW-DF2 single point on a slab in our DFT code, with a search for lower electronic states, 3 runs (88 to 91 atoms): 23 to 374 s each on 16 vCPUs (AMD EPYC).", "r²SCAN+rVV10 single point on a slab in our DFT code, with a search for lower electronic states, 2 runs (88 to 91 atoms): 96 to 172 s each on 16 vCPUs (AMD EPYC).", "optB88-vdW single point on a slab in our DFT code, with a search for lower electronic states, 2 runs (88 to 91 atoms): 29 to 47 s each on 16 vCPUs (AMD EPYC).", "RPBE single point on a slab in our DFT code, with a search for lower electronic states, 2 runs (88 to 91 atoms): 28 to 49 s each on 16 vCPUs (AMD EPYC).", "searches for saddles and their ends with a learned potential, and not DFT (91 atoms): 25 s on one shared H100.", "rev-vdW-DF2 force constants of an adsorbate by finite differences in our DFT code (91 atoms): 515 s on 16 vCPUs (AMD EPYC)."]}